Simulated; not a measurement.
{"formula": "Ba4PdPtI2", "space_group": "P2/m", "property": "band gap", "method": {"name": "HSE06, without phonons or spin–orbit coupling", "program": "dft", "known_error": "In our tests HSE06 closed several narrow gaps, of up to 0.3 eV, and an optical one of 0.75 eV. A zero can also be false where the real crystal has a lower symmetry."}, "notes": ["The calculation keeps the crystal's symmetry, so it could miss a gap that needs orbitals or charges to order, or atoms to pair."], "structure": {"cell": {"a": 7.88, "b": 4.55, "c": 8.97, "beta": 106.98}, "sites": [["Ba", "2m", 0.2691, 0, 0.798], ["Ba", "2n", 0.2374, 0.5, 0.2026], ["Pd", "1a", 0, 0, 0], ["Pt", "1e", 0.5, 0.5, 0], ["I", "1f", 0, 0.5, 0.5], ["I", "1g", 0.5, 0, 0.5]], "relaxed_in": "r²SCAN+rVV10", "starting_structure": "a calculated one from the Alexandria database"}, "values": {"band_gap_eV": 0.0, "band_gap_with_spin_orbit_eV": null}, "ground_state": {"method": "r²SCAN+rVV10", "program": "dft", "energy_above_hull_meV_per_atom": 0, "band_gap_eV": 0.0, "band_gap_with_spin_orbit_eV": 0.0, "magnetic_order": "none"}, "notes_on_the_results": {"notes": ["HSE06 with spin–orbit coupling wasn't run, since so plain a metal would have no gap with it either."]}, "run_times": {"this_property": ["HSE06 single point with band energies (8 atoms, 50 k-points, bands at 13 k-points): 19 s on 16 vCPUs (AMD EPYC).", "HSE06 single point (8 atoms, 50 k-points): 27 s on 16 vCPUs (Intel Xeon).", "Together these used 12 vCPU-minutes."]}}